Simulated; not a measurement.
{"formula": "C26H36Cd2N2Se6", "space_group": "P-1", "property": "Bader charges", "method": {"name": "r²SCAN+rVV10, with Bader's analysis of the density", "program": "our DFT code", "known_error": "In our tests on over 100 crystals, our DFT code's and VASP's mean charges of an element differed by 0.01 e in the median, and by about 0.3 e at most, in perchlorates, where our DFT code's match a calculation with all the electrons."}, "notes": ["Sites are numbered by element in the order of the structure's list, and are given only where an element's atoms differ by 0.05 e or more.", "A Bader charge is not an oxidation state: in a salt it's usually smaller, and in an alloy it also counts how the atoms share the space.", "Our own script averages the atoms' charges, and gives any maximum of the density on a bond between two like atoms of a non-metal or metalloid to those atoms.", "The remaining notes are on the crystal's structure and ground state.", "The gap in r²SCAN+rVV10 is typically 20 to 30% too narrow, by our tests."], "caution": "The crystal's structure or ground state is in some doubt; see the notes after the results.", "values": {"mean_charges_e": {"N": -1.05, "H": 0.07, "Cd": 0.74, "C": 0.0, "Se": -0.31}, "charges_of_unlike_sites_e": {"H1": 0.07, "H2": 0.08, "H3": 0.08, "H4": 0.09, "H5": 0.04, "H6": 0.07, "H7": 0.07, "H8": 0.05, "H9": 0.09, "H10": 0.09, "H11": 0.08, "H12": 0.05, "H13": 0.06, "H14": 0.04, "H15": 0.09, "H16": 0.08, "H17": 0.07, "H18": 0.04, "C1": 0.22, "C2": -0.02, "C3": -0.02, "C4": 0.24, "C5": -0.23, "C6": 0.23, "C7": 0.22, "C8": -0.05, "C9": -0.23, "C10": -0.03, "C11": -0.03, "C12": -0.05, "C13": -0.23, "Se1": -0.29, "Se2": -0.28, "Se3": -0.35}, "mean_basin_volumes_Å3": {"N": 7.3, "H": 6.5, "Cd": 20.4, "C": 10.8, "Se": 35.2}}, "structure": {"cell": {"a": 8.774, "b": 9.67, "c": 11.556, "alpha": 100.28, "beta": 111.66, "gamma": 107.64}, "sites": [["N", "2i", 0.1889, 0.0177, 0.3044], ["H", "2i", 0.0153, 0.7923, 0.2684], ["H", "2i", -0.101, 0.8906, 0.5647], ["H", "2i", 0.0118, 0.917, 0.1015], ["H", "2i", 0.0704, 0.9956, 0.7301], ["H", "2i", 0.083, 0.3669, 0.1616], ["H", "2i", 0.1877, 0.1017, 0.1478], ["H", "2i", 0.0931, 0.193, 0.3096], ["H", "2i", 0.1319, 0.5185, 0.8446], ["H", "2i", 0.2429, 0.8204, 0.3104], ["H", "2i", 0.237, 0.9353, 0.1453], ["H", "2i", 0.1834, -0.1085, 0.4352], ["H", "2i", 0.2065, 0.513, 0.3902], ["H", "2i", 0.3411, 0.822, 0.7702], ["H", "2i", 0.3852, 0.7196, 0.9522], ["H", "2i", 0.4014, 0.2336, 0.3704], ["H", "2i", 0.4646, 0.0738, 0.3692], ["H", "2i", 0.4047, 0.1442, 0.4933], ["H", "2i", 0.4065, 0.5498, 0.2881], ["Cd", "2i", 0.3898, 0.3829, 0.8298], ["C", "2i", 0.1532, -0.0092, 0.1637], ["C", "2i", 0.0471, 0.4254, 0.0905], ["C", "2i", 0.0749, 0.5096, 0.9132], ["C", "2i", 0.0685, 0.0857, 0.3313], ["C", "2i", 0.1241, 0.4351, 0.0044], ["C", "2i", 0.1553, 0.8688, 0.332], ["C", "2i", 0.3799, 0.1258, 0.3912], ["C", "2i", 0.3349, 0.506, 0.4387], ["C", "2i", 0.3816, 0.4777, 0.559], ["C", "2i", 0.4111, 0.9016, 0.8704], ["C", "2i", 0.437, 0.843, 0.9742], ["C", "2i", 0.4502, 0.5275, 0.381], ["C", "2i", 0.474, 0.0602, 0.895], ["Se", "2i", 0.2132, 0.451, 0.63], ["Se", "2i", 0.2969, 0.3474, 0.021], ["Se", "2i", 0.4435, 0.1394, 0.7509]], "relaxed_in": "r²SCAN+rVV10", "starting_structure": "a measured one from the Crystallography Open Database"}, "ground_state": {"method": "r²SCAN+rVV10", "program": "our DFT code", "energy_above_hull_meV_per_atom": 161, "magnetic_order": "none"}, "notes_on_the_results": {"notes": ["The basins leave out 5% of the cell, where the density is under 0.001 electrons per bohr³.", "The remaining notes are on the crystal's structure and ground state.", "The crystal's relaxation moved far from the starting structure.", "Its volume ends 8% smaller than in the measured structure from which it began."]}, "run_times": {"this_property": ["Our DFT code, r²SCAN+rVV10 single point with Bader charges (72 atoms, 60 k-points): 70 s on 16 vCPUs (AMD EPYC)."]}}